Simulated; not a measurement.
{"formula": "BaAgP", "space_group": "P-6m2", "property": "refractive index and optical absorption", "method": {"name": "r²SCAN+rVV10 by independent particles, moved to HSE06's gap, without excitons, local fields, phonons or spin–orbit coupling", "program": "dft", "known_error": "In our tests on 54 crystals with direct gaps over 1.2 eV, it missed the refractive index measured below the gap by 3% on average, while Abbe numbers were about a quarter too high, and absorption near the edge was often only half the measured."}, "notes": ["The onsets share the error of HSE06's gap. In our tests on 80 compounds of Cu or Ag, HSE06 missed the measured gap by 0.35 eV on average, and was usually too narrow."], "caution": "Some of these results are doubtful; see the notes after them.", "structure": {"cell": {"a": 4.443, "c": 4.52}, "sites": [["Ba", "1a", 0, 0, 0], ["Ag", "1d", "1/3", "2/3", 0.5], ["P", "1f", "2/3", "1/3", 0.5]], "relaxed_in": "r²SCAN+rVV10", "starting_structure": "a calculated one from the Alexandria database"}, "values": {"refractive_index_at_long_wavelengths": 3.2, "electronic_permittivity": 10.2, "refractive_index_at_589_nm": 4.01, "refractive_index_at_589_nm_by_polarisation": {"across c": 4.27, "along c": 3.43}, "birefringence_at_long_wavelengths": 0.525, "birefringence_at_589_nm": 0.837, "abbe_number": null, "onset_of_direct_absorption_at_1_per_μm_eV": 1.44, "onset_above_band_gap_eV": 0.77, "onset_of_direct_absorption_at_10_per_μm_eV": 2.22, "direct_absorption_at_589_nm_per_μm": 8.2, "efficiency_of_an_ideal_solar_cell_0.5_μm_thick_by_direct_absorption_percent": 10.9}, "ground_state": {"method": "r²SCAN+rVV10", "program": "dft", "energy_above_hull_meV_per_atom": 21, "magnetic_order": "none"}, "notes_on_the_results": {"notes": ["Every transition is moved up by 0.43 eV, which makes the least direct gap 1.43 eV, as in HSE06. The band gap in HSE06 is 0.68 eV, and without phonons nothing is absorbed between the two.", "The transition across r²SCAN+rVV10's least direct gap, at Γ, is allowed: its Kane energy 2|p|²/m is 7.27 eV, as a mean over polarisations (11 across c and 0.00 along c). That is summed over the 2 transitions within about 0.03 eV of the lowest.", "Some polarisation reaches 1 per μm at 1.44 eV, and at 2.32 eV all of them do, a spread of 0.88 eV. By axis, it is first reached at 1.44 eV across c and 2.32 eV along c.", "Up to 8 eV, the mean ε₂, smoothed by 0.1 eV, has peaks of 22 at 2.7 eV and 11 at 4.5 eV.", "Light of 589 nm lies above the direct gap, so the index there is the real part of a complex one, which we haven't tested and which can change fast with the wavelength. The mean index rises by 1.2219 from 656 to 486 nm, for an Abbe number of 2.5, which doesn't count, since the crystal absorbs at or near those wavelengths.", "Sunlight (AM1.5G) offers 61.1 mA/cm² above the band gap of 0.68 eV, of which a film 500 nm thick on a mirror, with no reflection at its front, absorbs 30.8 by direct transitions. With only the radiative loss of a perfect absorber with that gap, a film's efficiency would be 10.9%. With so indirect a gap a real film also absorbs with a phonon's help, as silicon does, and could be far more efficient.", "The remaining notes are on the crystal's structure and ground state.", "The crystal lies 21 meV per atom above another structure of this formula, a measured one (COD 7209317) in space group P6_3/mmc.", "In r²SCAN+rVV10, a gap as narrow as this crystal's is often half the real one, or less."]}, "run_times": {"this_property": ["HSE06 single point with band energies (3 atoms, 6×6×6 k-mesh, bands at 1 k-point): 12 s on 16 vCPUs (AMD EPYC).", "r²SCAN+rVV10 single point with independent-particle optics (3 atoms, 8×8×8 k-mesh, 37 bands, k·p interpolation between the k-points): 18 s on 4 vCPUs (AMD EPYC).", "r²SCAN+rVV10 single point with independent-particle optics (3 atoms, 8×8×8 k-mesh, 1 k-point for the optics, 11 empty bands): 12 s on 4 vCPUs (AMD EPYC).", "Together these used 5.2 vCPU-minutes."]}}